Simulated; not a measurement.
{"formula": "CsO2", "space_group": "I4/mmm", "property": "relaxed structure and ground state", "method": {"name": "PBE", "program": "dft", "in_general": "The crystal is relaxed with density functional theory in a plane-wave PAW code, using PBE, a GGA functional, with spin. DFT starts from a learned potential's guess (PET-MAD or PET-OMat) where that lies near the starting structure, and from the starting structure too where the guess goes far. A few collinear magnetic orders are tried wherever a moment survives, and the relaxation keeps the starting symmetry unless such an order lowers it. All this is at 0 K, for perfectly ordered crystals, without zero-point energy, spin–orbit coupling, a Hubbard U or long-range dispersion forces.", "caveats": ["The ground state's runs didn't search the filling of the open d or f shell, so a state of lower energy, perhaps with a gap, may have been missed."]}, "structure": {"cell": {"a": 4.464, "c": 7.376}, "sites": [["Cs", "2a", 0, 0, 0], ["O", "4e", 0, 0, 0.4091]], "relaxed_in": "PBE", "starting_structure": "a calculated one from the Materials Project", "before_relaxation": {"space_group": "I4/mmm", "cell": {"a": 4.366, "c": 7.254}, "sites": [["Cs", "2a", 0, 0, 0], ["O", "4e", 0, 0, 0.4077]]}}, "values": {"volume_Å3_per_atom": 24.5, "density_g_per_cm3": 3.73, "formation_energy_eV_per_atom": -0.866, "band_gap_eV": 0.0, "magnetic_order": "ferromagnetic", "net_spin_moment_μB_per_formula_unit": 1.0, "largest_atomic_spin_moment_μB": 0.32}, "notes_on_the_results": {"notes": ["Relaxed CsO₂: space group I4/mmm, 3 atoms in the primitive cell, 24.50 Å³ per atom, 3.73 g/cm³", "Neighbours: Cs has 10 O (2 at 3.02 and 8 at 3.23 Å). O has 1 O at 1.34 Å and 5 Cs (1 at 3.02 and 4 at 3.23 Å).", "Formation energy: −0.866 eV per atom, from bcc Cs (space group Im-3m) and O₂ molecules.", "Magnetism: ferromagnetic, with a net moment of 1.00 μB per formula unit (μ₀M = 0.159 T). The moments within atomic spheres, whose radii are about 0.4 of each atom's shortest bond and so grow with it, are O 0.32 μB.", "This is the lowest state found from six collinear starts. On the structure relaxed from parallel spins, rougher runs with fewer k-points give the states these energies in meV per O, by the share of O–O pairs that are opposed: parallel, 0; half at 3.93 Å and half at 4.46 Å, +15.7; half at 3.93 Å and all at 4.46 Å, +18.3; all at 3.93 Å and none at 4.46 Å, +39. With each relaxed and with the full k-points, the best other state lies 8.9 meV per O higher. The list leaves out further states, from +57 up.", "Band gap (PBE): none, so it is a metal. The density of states at the Fermi level, averaged over about 0.1 eV, is 1.35 per eV per atom. Its spin polarisation is 100%, in favour of the minority spin. It is a half-metal: the majority spin has a gap of 4.22 eV, with the Fermi level 0.82 eV above the gap's lower edge. But its O₂ or O₃ groups have unpaired electrons, which PBE spreads into a band. The superoxides of K, Rb and Cs are really insulators (Kováčik et al., 2012, arXiv:1206.1423), and this crystal may well be one too."]}, "run_times": {"this_calculation": ["PBE single point, 8 runs: from 1 s (3 atoms, 245 k-points, light settings) to 18 s (6 atoms, 128 k-points, spin-polarised, light settings) on 4 vCPUs (Intel Xeon), summing to 41 s.", "PBE single point, 3 runs (spin-polarised): from 10 s (12 atoms, 128 k-points, light settings) to 15 s (6 atoms, 1,728 k-points) on 16 vCPUs (AMD EPYC), summing to 37 s.", "PBE relaxation (3 atoms, 600 k-points, spin-polarised, 5 steps): 26 s on 4 vCPUs (Intel Xeon).", "PBE relaxation, 4 runs (spin-polarised): from 13 s (3 atoms, 15×15×15 k-mesh, 4 steps) to 35 s (6 atoms, 288 k-points, 14 steps) on 16 vCPUs (AMD EPYC), summing to 84 s.", "PBE single point with band energies, 3 runs (3 atoms, 3,456 k-points, spin-polarised): from 25 s (bands at 6 k-points) to 35 s (bands at 307 k-points) on 4 vCPUs (Intel Xeon), summing to 91 s.", "Together these used 43 vCPU-minutes."]}}